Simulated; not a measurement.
{"formula": "Y2InSn", "space_group": "Amm2", "property": "orbital make-up of the electronic states", "method": {"name": "r²SCAN, with Löwdin's projections of the states", "program": "our DFT code", "known_error": "In our tests on 61 crystals, our DFT code and VASP agreed within 0.05 eV on a centre and 1 point on a share nine times in ten, but another choice of orbitals often changes a share by 10 to 60% of itself, and typically moves a centre by 0.1 eV, or by 0.3 for an early metal's d and 0.7 for a metal's p."}, "notes": ["Our DFT code projects the states on free atoms' orbitals, made orthogonal by Löwdin's method, and our own script averages over energy, so counts and shares are approximate.", "A shell's centre is the mean energy of the middle 80% of its filled states, over all its element's atoms, and its marks are the means around their 10% and 90% points. Its count includes its share of the bonds, so a formally empty shell has one too.", "Energies are from the Fermi level, and states are counted down to −17 eV. A shell may have gaps between its marks, so its centre is a mean and needn't be a level. Weight in a distant band can pull a mark far out, and the centre too.", "Densities of states are of both spins, and are converged to about 5%, except beside narrow peaks and in dips. Those at the Fermi level are averaged over about 0.1 eV, so beside a steep edge they take in its tail.", "The rest of the states lies in shells that aren't named, such as most elements' outer s, or in no orbital, as between the atoms. Most metals' empty p shells aren't projected on, so their neighbours' counts and shares take in part of that weight.", "The d shell of Y is wide enough to take in part of the neighbours' states, so its weight in the filled states and at the Fermi level can be too high.", "These states are calculated without spin–orbit coupling, which would split In 5p and Sn 5p."], "values": {"filled_shells": {"Y 4d": {"electrons_per_atom": 2.0, "centre_eV": -1.66, "lower_mark_eV": -5.7, "upper_mark_eV": -0.2}, "In 5s": {"electrons_per_atom": 1.2, "centre_eV": -5.67, "lower_mark_eV": -8.5, "upper_mark_eV": -2.7}, "In 5p": {"electrons_per_atom": 2.4, "centre_eV": -2.05, "lower_mark_eV": -6.0, "upper_mark_eV": -0.6}, "Sn 5s": {"electrons_per_atom": 1.3, "centre_eV": -7.57, "lower_mark_eV": -8.8, "upper_mark_eV": -4.5}, "Sn 5p": {"electrons_per_atom": 3.0, "centre_eV": -2.31, "lower_mark_eV": -5.0, "upper_mark_eV": -1.1}}, "states_at_the_fermi_level_per_eV_per_atom": 0.67, "mean_states_per_eV_per_atom_in_ranges_from_the_fermi_level": {"−1.5 to 0 eV": 0.71, "−0.3 to 0 eV": 0.77, "0 to 0.3 eV": 0.58, "0 to 1.5 eV": 0.53}, "shares_at_the_fermi_level_percent": {"Y 4d": 75, "In 5p": 13, "Sn 5p": 7, "the rest": 4}, "states_at_the_fermi_level_per_eV_per_atom_of_its_element": {"Y 4d": 1.01, "In 5s": 0.011, "In 5p": 0.34, "Sn 5s": 0.008, "Sn 5p": 0.2}}, "structure": {"cell": {"a": 4.293, "b": 4.557, "c": 11.404}, "sites": [["Y", "2a", 0, 0, 0], ["Y", "2b", 0.5, 0, 0.2727], ["In", "2a", 0, 0, 0.7253], ["Sn", "2b", 0.5, 0, 0.5499]], "relaxed_in": "r²SCAN", "starting_structure": "a calculated one from the Open Quantum Materials Database"}, "ground_state": {"method": "r²SCAN", "program": "our DFT code", "energy_above_hull_meV_per_atom": 18, "magnetic_order": "none"}, "notes_on_the_results": {"notes": ["Within 1.5 eV of the Fermi level the density of states, per eV and atom and averaged over about 0.1 eV, is highest (1.32) at −1.35 eV. It stays above half of that from −1.88 to −1.07 eV, which reaches beyond those 1.5 eV. Within 1.5 eV of the Fermi level it is lowest (0.38) at −0.75 eV."]}, "run_times": {"this_property": ["Our DFT code, r²SCAN single point with density of states (4 atoms, 648 k-points, 3,840-point k-mesh for the density of states): 21 s on 16 vCPUs (AMD EPYC)."]}}